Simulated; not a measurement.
{"formula": "NpRh2Ge2", "space_group": "I4/mmm", "property": "relaxed structure and formation energy", "method": {"name": "r²SCAN", "program": "dft", "known_error": "On compounds of Pa to Cm in our tests, with or without rVV10, it missed over 50 measured formation enthalpies by 0.07 to 0.08 eV per atom and 147 volumes by 2.2% on average."}, "notes": ["A learned potential took the relaxation's first steps, and DFT finished it. No distortion of lower symmetry was looked for, except any that an order of spins or orbitals brings, so the crystal may be unstable against one.", "The values with spin–orbit coupling rest on a further run, with no atom moved and the spins started along c. All the others leave it out. With Pa to Cm we haven't tested the coupling's effect on the formation energy, which can differ much between functionals.", "The hull is built from a list of measured and predicted phases of these elements, in the same method. Most of those were relaxed by a learned potential and then loosely by DFT, which in a few left the potential's cell as it was.", "In our tests the cohesive energies of 22 transition metals missed by 0.4 eV per atom on average, and a compound carries its elements' errors in proportion.", "In our tests the cohesive energies of Th to Cm missed by up to 1 eV per atom.", "The states at the Fermi level are averaged over about 0.1 eV.", "The formation energy is relative to α-Np, fcc Rh and diamond Ge.", "A partly filled 5f shell has several states in r²SCAN, and a calculation can end in one that is up to 0.1 eV per atom above the lowest, with another gap and another ranking of the magnetic orders. In our tests, r²SCAN's volumes for metals with moments on uranium, plutonium or americium ran from 6% too small to 15% too large.", "The moments on neptunium are the spins alone, without the orbital moment, which opposes the spin and is usually as large or larger. The real moments on neptunium, and their order, may be quite different, and in many such metals they vanish.", "Neptunium has no stable isotope, so this crystal is radioactive.", "DFT can miss strong correlation in the 5f bands of neptunium, so the real states at the Fermi level may be quite different.", "r²SCAN can give a metal moments that are too large, or that the real one lacks, and can choose the wrong order."], "caution": "Some of these results are doubtful; see the notes after them.", "values": {"formation_energy_eV_per_atom": -0.826, "energy_above_hull_meV_per_atom": 0, "cohesive_energy_eV_per_atom": 5.43, "band_gap_eV": 0.0, "states_at_fermi_level_per_eV_per_atom": 0.45, "unenhanced_sommerfeld_coefficient_mJ_per_K2_per_mol_of_atoms": 1.07, "density_g_per_cm3": 10.91, "volume_Å3_per_atom": 17.91, "magnetic_order": "ferromagnetic", "kind_of_order_is_decided_in_this_method": false, "net_moment_μB_per_formula_unit": 4.26, "formation_energy_with_spin_orbit_eV_per_atom": -0.796, "band_gap_with_spin_orbit_eV": 0.0, "states_at_fermi_level_with_spin_orbit_per_eV_per_atom": 0.47, "dimensions_of_bonding": 3, "is_polar": false, "nearest_neighbours_Å": {"Rh–Ge": 2.45, "Np–Ge": 3.2}, "neighbours": {"Np": "8 Ge at 3.20 Å and 8 Rh at 3.34 Å", "Rh": "4 Ge at 2.45 Å, 4 Rh at 2.92 Å and 4 Np at 3.34 Å", "Ge": "4 Rh at 2.45 Å, 1 Ge at 2.60 Å and 4 Np at 3.20 Å"}, "lowest_mixture_of_other_formulas": [{"formula": "NpRh6Ge4", "space_group": "P-6m2", "share_of_atoms": 0.367, "formation_energy_eV_per_atom": -0.719, "structure_is_from": "Alexandria"}, {"formula": "Np2Rh3Ge5", "space_group": "Ibam", "share_of_atoms": 0.333, "formation_energy_eV_per_atom": -0.746, "structure_is_from": "Alexandria"}, {"formula": "NpRhGe", "space_group": "Pnma", "share_of_atoms": 0.3, "formation_energy_eV_per_atom": -0.842, "structure_is_by_analogy": true}], "energy_above_that_mixture_meV_per_atom": -61}, "structure": {"cell": {"a": 4.133, "c": 10.483}, "sites": [["Np", "2a", 0, 0, 0], ["Rh", "4d", 0, 0.5, 0.25], ["Ge", "4e", 0, 0, 0.3762]], "relaxed_in": "r²SCAN", "before_relaxation": {"source": "a calculated one from the Materials Project", "space_group": "I4/mmm", "cell": {"a": 4.118, "c": 10.556}, "sites": [["Np", "2a", 0, 0, 0], ["Rh", "4d", 0, 0.5, 0.25], ["Ge", "4e", 0, 0, 0.3759]]}}, "notes_on_the_results": {"notes": ["Another structure of this formula, one built by analogy in space group P4/nmm, lies 22 meV per atom above the crystal.", "The relaxed crystal is itself among the listed phases, one from the Materials Project, and the Materials Project or the COD lists a sample in its space group.", "The magnetic order is undecided, since an order that lay near or below parallel spins in rougher runs has no final run on this structure."]}, "run_times": {"relaxation_and_ground_state": ["r²SCAN single point, 7 runs (spin-polarised): from 17 s (5 atoms, 128 k-points) to 46 s (5 atoms, 972 k-points) on 4 vCPUs (AMD EPYC), summing to 3.1 min.", "r²SCAN single point, 5 runs (spin-polarised): from 26 s (10 atoms, 288 k-points, light settings) to 10 min (10 atoms, 480 k-points) on 16 vCPUs (AMD EPYC), summing to 23 min.", "r²SCAN relaxation, 3 runs (spin-polarised): from 58 s (5 atoms, 512 k-points, 7 steps) to 7.3 min (10 atoms, 240 k-points, 6 steps) on 16 vCPUs (AMD EPYC), summing to 12 min.", "r²SCAN relaxation (10 atoms, 480 k-points, spin-polarised, 5 steps): 11 min on 32 vCPUs (AMD EPYC).", "r²SCAN relaxation, with its SCF unconverged, 2 runs (10 atoms, spin-polarised): 1.9 min (240 k-points, 3 steps) and 5.7 min (480 k-points, 2 steps) on 16 vCPUs (AMD EPYC).", "r²SCAN single point with band energies (5 atoms, 960 k-points, bands at 614 k-points, spin-polarised): 4.0 min on 16 vCPUs (AMD EPYC).", "r²SCAN single point with density of states (5 atoms, 243 k-points, 1,944-point k-mesh for the density of states, spin-polarised): 99 s on 16 vCPUs (AMD EPYC).", "r²SCAN+SOC single point with density of states (5 atoms, 243 k-points, 1,944-point k-mesh for the density of states): 5.0 min on 16 vCPUs (AMD EPYC).", "Together these used 20 vCPU-hours."]}}